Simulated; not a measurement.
{"formula": "Rb2CaI2Br2", "space_group": "I4/mmm", "property": "spin–orbit splittings at the band edges", "method": {"name": "r²SCAN with spin–orbit coupling", "program": "dft", "known_error": "In our tests on 11 semiconductors with no atom heavier than tellurium, r²SCAN's split-off energies were typically 5% under the measured ones (in Carrier and Wei, arXiv:cond-mat/0403409), while its gaps are usually too narrow, and its spin splittings have had only one test against measurement (Sakano et al., arXiv:1205.3005)."}, "notes": ["The bands, and so the gap, were made self-consistent with spin–orbit coupling, with no atom moved.", "The crystal has an inversion, which with time reversal keeps every level twofold, so no band's spins are split.", "The remaining notes are on the crystal's structure and ground state.", "The gap of a halide in r²SCAN+rVV10 is typically 25 to 35% too narrow, by our tests.", "With spin–orbit coupling a gap in r²SCAN+rVV10 is usually too narrow, so it needn't be nearer the real one than the gap without."], "structure": {"cell": {"a": 5.582, "c": 18.363}, "sites": [["Rb", "4e", 0, 0, 0.3655], ["Ca", "2a", 0, 0, 0], ["I", "4e", 0, 0, 0.1689], ["Br", "4c", 0, 0.5, 0]], "relaxed_in": "r²SCAN+rVV10", "starting_structure": "a calculated one from the Alexandria database"}, "values": {"r²SCAN_gap_without_the_coupling_eV": 4.64, "r²SCAN_gap_with_the_coupling_eV": 4.37, "valence_top_at": "Γ", "conduction_bottom_at": "Γ", "valence_spin_splitting_meV": 0, "valence_spin_splitting_coefficient_α_eV_Å": 0, "conduction_spin_splitting_meV": 0, "conduction_spin_splitting_coefficient_α_eV_Å": 0}, "ground_state": {"method": "r²SCAN+rVV10", "program": "dft", "energy_above_hull_meV_per_atom": 7, "magnetic_order": "none"}, "notes_on_the_results": {"notes": ["Without the coupling, neither edge is a threefold level that lies clear of the other bands, so no split-off energy is given."]}, "run_times": {"this_property": ["r²SCAN single point, 2 runs (7 atoms): 5 s (32 k-points) and 6 s (147 k-points) on 4 vCPUs (Intel Xeon).", "r²SCAN single point with band energies, 2 runs (7 atoms, 32 k-points): 12 s (bands at 49 k-points) and 12 s (bands at 14 k-points) on 4 vCPUs (Intel Xeon).", "r²SCAN+SOC single point with band energies (7 atoms, 32 k-points, with a search for the band edges over many further k-points): 10 s on 16 vCPUs (AMD EPYC).", "Together these used 5.0 vCPU-minutes."]}}